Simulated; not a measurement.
{"step": "Ti(cyclo[CCHCHCHCH])* → Ti* + cyclo[CCHCHCHCH]*", "covered_by": "Si*, 12 in the cell, or 8.8 a nm²", "face": "C54-TiSi₂(111)", "about": "Part of a network of reactions for the thermal atomic layer deposition of TiSi2 on itself. The slab was cut from the crystal at rev-vdW-DF2's lattice (a = 4.805, b = 8.267, c = 8.541 Å), and is 6.9 Å thick, with its lowest 42% of atoms held and Si outermost. In rev-vdW-DF2 it had the lowest surface energy of 26 endings of 9 low-index faces that aren't polar, each in its smallest cell, at chemical potentials midway between those of the film's equilibria with its two neighbouring solids. In rev-vdW-DF2's tests of this slab with Cl, CO and an adatom, a finer k-mesh than the energies' moved an energy of adsorption by up to 0.01 eV (1.1%), a wider cell (where the site was the same) by 0.006 eV (0.5%), and more held layers by 0.04 eV (3.5%), where the percentages are of those energies' mean size. The film is taken to be this form of the crystal, though it may grow in another, or be amorphous.", "method": "Plane-wave PAW DFT in our DFT code. rev-vdW-DF2 made the structures and vibrations, from starts that learned potentials proposed, and r²SCAN+rVV10, optB88-vdW and RPBE are single points on those structures. optB88-vdW is close kin to rev-vdW-DF2, so their agreement shows little. RPBE has no dispersion, so it binds large fragments too weakly, to the slab and to each other. A star marks what is adsorbed. Energies are electronic, with no zero-point energy unless they say so. PET-MAD ran with D3 dispersion. The slab is Ti24Si48, with its lowest 30 atoms held, in a cell of 1.36 nm² by 25 Å, with a dipole correction. Its k-mesh is 2×2 shifted for structures and 3×3 for energies, which are extrapolated from a Gaussian smearing of 0.2 eV. Each energy had a search for lower electronic states. rev-vdW-DF2's also tested for a magnet, and the other methods have spin only where it found one. In a bond or a structure the slab's atoms are marked (s) and the layer's (l), and z is from the slab's highest atom under the layer alone. Atoms count as bonded within 1.22 times the sum of their covalent radii plus 0.1 Å, and hollows of different stacking aren't told apart. Wavenumbers are with the slab held still, so by the reduced mass the stretch of a bond to one of its atoms is too low, by up to about half where that atom is much the lighter. The layer is held still too, so the stretch of a heavy atom's bond to one of its light atoms can be several times too low. The layer serves as the surface. Its atoms stay near their places in the lowest arrangement found in which all touch the slab, and none of the slab's moves by over about 1.8 Å. Each energy is taken against that layer alone. Whatever the equation names is added to the whole layer. Whether such a layer would form, or last at a process's temperature, isn't tested here. Each reactant and product is at its lowest found, in a cell of its own with the whole layer.", "the_layer_alone_in_rev-vdW-DF2": {"copies_by_their_bonds": {"Si to 4 Si and 2 Ti": 6, "Si to 2 Si and 1 Ti": 6}, "contacts_of_bonding_length_between_copies": {"Si–Si": 12}, "it_rebuilds_the_face": "It moves atoms of the slab by up to about 1.2 Å."}, "search": "The learned potential PET-MAD began 32 scans, and refined the lowest. DFT tried 2 of its lowest paths, and a lower one may exist. Moves between sites are taken to be faster than the step.", "known_errors": ["Against 15 barriers of small molecules on Ru, Rh, Ir and NiAl, derived from measurements (three are those of functionals that match molecular beams, one of them RPBE), the mean absolute error was 0.41 eV (46% of the mean size) in rev-vdW-DF2, 0.50 (55%) in r²SCAN+rVV10, 0.35 (39%) in optB88-vdW and 0.16 (18%) in RPBE. On average rev-vdW-DF2 put the 7 from the gas 0.56 eV (77%) too low, the 5 splittings on the surface 0.29 eV (31%) too low and the 3 recombinations 0.28 eV (22%) too high. In rev-vdW-DF2, 29 differences between them of over 0.2 eV (0.87 on average) were 58% off, and 86% had the right sign. So rev-vdW-DF2 missed our pass mark (0.2 eV and 25%, with differences under 50% off and 85% right in sign). RPBE met it. Trends between faces are barely tested. No measured case had a halogen, a precursor or a large ligand, or was on Mo or a silicide.", "In all 26 whole reactions that were checked against tabulated enthalpies (of metal halides, carbonyls and RuO₄), all four methods put the way from the gaseous precursor to the film too far uphill, by a mean 1.6 to 1.9 eV a molecule (47% to 57% of the mean size). Their spread doesn't show this error, and how it's shared among the steps is unknown.", "That check is of clean faces. Among spectators only two values were checked, water's binding among O on Ru and CO's barrier to burning among O on Rh (with 0.44 of a layer, against the measured 0.5), and the mean absolute error was 0.18 eV (20% of the mean size) in rev-vdW-DF2, 0.33 (37%) in r²SCAN+rVV10, 0.18 (21%) in optB88-vdW and 0.27 (30%) in RPBE. These are too few for a pass.", "A lower arrangement may exist. A fragment that is no step's reactant has seldom had such a start.", "Of 161 random states and tops on covered faces, a search twice as long from another seed found one lower by over 0.1 eV for 29 (18%), by 1.12 eV at most, and only a higher one for 25. It found one for 1 of the 2 that had none.", "In 14 random cases with no spin in the narrower cells, VASP's r²SCAN+rVV10 gave the saddles' heights over their two ends within 0.008 eV of this program's on average (1.0% of their mean size), and 0.04 eV at worst."], "outcome": "The top is a saddle that was converged on DFT's forces, with a negative curvature along its mode. DFT relaxations from its two sides gave the structures before and after it. Those could stop at 0.05 eV/Å, so either may be a shelf and no true minimum. The saddle's mode hardly changes the reacting Ti–C distance, so it's mainly another motion, such as a turn, a slide or an approach to the slab.", "top_above_the_reactants_eV": {"covered": {"rev-vdW-DF2": 2.89, "r²SCAN+rVV10": 3.1, "optB88-vdW": 2.79, "RPBE": 2.77, "range": "0.33 eV, 11% of their mean size (0.31 eV without RPBE)"}, "clean": {"rev-vdW-DF2": 2.37, "r²SCAN+rVV10": 2.42, "optB88-vdW": 2.28, "RPBE": 1.99}}, "top_above_the_products_eV": {"covered": {"rev-vdW-DF2": 0.92, "r²SCAN+rVV10": 1.06, "optB88-vdW": 0.92, "RPBE": 1.02, "range": "0.14 eV, 14% of their mean size (0.14 eV without RPBE)"}, "clean": {"rev-vdW-DF2": 0.94, "r²SCAN+rVV10": 0.95, "optB88-vdW": 0.85, "RPBE": 0.29}}, "reaction_energy_eV": {"covered": {"rev-vdW-DF2": 1.96, "r²SCAN+rVV10": 2.05, "optB88-vdW": 1.88, "RPBE": 1.75, "range": "0.30 eV, 16% of their mean size (0.17 eV without RPBE)", "signs": "agree"}, "clean": {"rev-vdW-DF2": 1.42, "r²SCAN+rVV10": 1.46, "optB88-vdW": 1.43, "RPBE": 1.7}}, "rise_of_the_top_from_the_clean_face_eV": {"rev-vdW-DF2": -0.14, "r²SCAN+rVV10": -0.16, "optB88-vdW": -0.05, "RPBE": 0.37, "range": "0.53 eV, 294% of their mean size (0.11 eV without RPBE)", "signs": "differ, but only by RPBE's"}, "rates": {"about": "By transition-state theory, at kT/h over the highest in free energy of the top and the two sides, with no tunnelling, diffusion or count of equivalent paths. Where two fragments meet, a constant is per site, and is to be multiplied by both coverages. The adsorbate's atoms vibrate harmonically on a rigid slab, with imaginary modes and those under 50 cm⁻¹ raised to that, which understates the entropy of what is loosely bound. They leave out the layer's own vibrations and the entropy of its arrangements.", "°C": [200, 300, 400], "forward": {"rev-vdW-DF2_zero_point_change_to_the_top_eV": -0.08, "rev-vdW-DF2_prefactor_over_the_top_at_300_°C_per_s": "2.1e+13", "log10_rate_constant_per_s": {"rev-vdW-DF2": [-16.6, -11.3, -7.6], "r²SCAN+rVV10": [-18.9, -13.2, -9.2], "optB88-vdW": [-15.6, -10.5, -6.9], "RPBE": [-15.3, -10.3, -6.7], "range": [3.6, 2.9, 2.5], "range_without_RPBE": [3.3, 2.7, 2.3]}}, "backward": {"rev-vdW-DF2_zero_point_change_to_the_top_eV": -0.04, "rev-vdW-DF2_prefactor_over_the_top_at_300_°C_per_s": "2.2e+12", "log10_rate_constant_per_s": {"rev-vdW-DF2": [2.9, 4.6, 5.8], "r²SCAN+rVV10": [1.5, 3.4, 4.8], "optB88-vdW": [3.0, 4.6, 5.8], "RPBE": [1.9, 3.8, 5.1], "range": [1.5, 1.2, 1.0], "range_without_RPBE": [1.5, 1.2, 1.0]}}}, "in_rev-vdW-DF2": {"apart": {"Ti(cyclo[CCHCHCHCH])*": "Ti to 5 Si and 1 Ti; C to 1 Si", "Ti*": "Ti to 5 Si and 1 Ti", "cyclo[CCHCHCHCH]*": "C to 2 Si"}, "along_the_path": {"before": {"eV_against_the_top_on_the_structures_mesh": -2.86, "parting_Ti1–C2_Å": 2.25, "bonded": "Ti to 5 Si and 1 Ti; C to 1 Si"}, "top": {"eV_against_the_top_on_the_structures_mesh": 0.0, "parting_Ti1–C2_Å": 4.02, "bonded": "Ti to 5 Si and 1 Ti; C to 1 Si"}, "after": {"eV_against_the_top_on_the_structures_mesh": -0.36, "parting_Ti1–C2_Å": 4.32, "bonded": "Ti to 5 Si and 1 Ti; C to 1 Si (×2)"}}, "at_the_top": {"bonds_to_the_slab_Å": {"Ti1–Si(s)": [2.42, 2.55], "Ti1–Si(l)": [2.44, 2.54, 2.65], "Ti1–Ti(s)": [2.96], "C2–Si(l)": [1.85]}, "own_bonds_Å": {"C2–C3": 1.42, "C3–C5": 1.42, "C5–C7": 1.42, "C2–C9": 1.45, "C7–C9": 1.39}, "bader_charge_e": 0.12, "bader_charges_e": {"Ti1": 1.08, "C2": -0.8, "C3": -0.07, "C5": -0.07, "C7": -0.05, "C9": -0.07}, "work_function_eV": {"the_layer_alone": 5.03, "with_it": 4.79}, "wavenumbers_cm-1": "47i 66 126 155 185 223 253 278 287 559 586 677 712 787 794 819 844 998 1009 1039 1117 1158 1247 1256 1383 1413 3107 3113 3125 3136", "structure_Å": "Ti1 0.00 0.00 1.13; C2 -2.91 2.46 2.42; C3 -2.96 3.79 2.91; H4 -2.21 4.56 2.75; C5 -4.14 3.95 3.68; H6 -4.42 4.84 4.24; C7 -4.82 2.70 3.72; H8 -5.75 2.49 4.25; C9 -4.06 1.78 2.99; H10 -4.29 0.71 2.90; Ti(s) -1.86 0.13 -1.16; Si(s) 0.17 -1.37 -1.01; Si(s) 0.65 2.16 0.27; Si(l) 2.33 0.14 0.44; Si(l) 1.11 -2.29 1.07; Si(l) -1.86 1.88 1.01"}}, "doubts": ["Some of these results are doubtful; see the notes after them."], "notes_on_the_results": {"doubts": ["cyclo[CCHCHCHCH]* on the clean face moves an atom of the slab by 1.14 Å, so it doesn't simply lie on the face as that was cut.", "The top moves an atom of the slab or the layer by 0.78 Å, so it doesn't simply lie on the face as that was cut."]}, "run_times": ["a search for a fragment's layers with the learned potential PET-MAD (102 atoms): 2,171 s on 16 vCPUs (AMD EPYC).", "anneals by molecular dynamics, and relaxations with a learned potential, and not DFT (84 atoms): 143 s on one shared H100.", "relaxations with a learned potential, and not DFT (84 atoms): 1 s on one shared H100.", "rev-vdW-DF2 relaxation of a slab in our DFT code, 3 runs (84 atoms): 54 to 68 s each on 16 vCPUs (AMD EPYC).", "rev-vdW-DF2 single point on a slab in our DFT code, with a search for lower electronic states, 4 runs (84 to 94 atoms): 19 to 446 s each on 16 vCPUs (AMD EPYC).", "a search for a fragment's poses with the learned potential PET-MAD (94 atoms): 900 s on 16 vCPUs (AMD EPYC).", "a search for a step's saddles with the learned potential PET-MAD (94 atoms): 3,176 s on 16 vCPUs (AMD EPYC).", "rev-vdW-DF2 search for a saddle and its ends in our DFT code, with the learned potential PET-MAD choosing the steps (94 atoms): 1,344 s on 16 vCPUs (AMD EPYC).", "r²SCAN+rVV10 single point on a slab in our DFT code, with a search for lower electronic states, 2 runs (84 to 94 atoms): 125 to 217 s each on 16 vCPUs (AMD EPYC, Intel Xeon).", "optB88-vdW single point on a slab in our DFT code, with a search for lower electronic states, 2 runs (84 to 94 atoms): 43 to 71 s each on 16 vCPUs (AMD EPYC, Intel Xeon).", "RPBE single point on a slab in our DFT code, with a search for lower electronic states, 2 runs (84 to 94 atoms): 49 to 77 s each on 16 vCPUs (AMD EPYC, Intel Xeon).", "rev-vdW-DF2 force constants of an adsorbate by finite differences in our DFT code, 2 runs (94 atoms): 398 to 943 s each on 16 vCPUs (AMD EPYC, Intel Xeon)."]}